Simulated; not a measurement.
{"property": "binding of a point defect to a dislocation", "host": "InP", "host_structure": "zinc-blende", "dislocation": "Lomer edge dislocation", "burgers_vector": "1/2⟨110⟩, 4.18 Å long", "line": "⟨110⟩", "glide_plane": "{001}", "core": "In core", "form": "5/7 ring (rings as seen along the line)", "defect": "Ge in place of P", "series": ["Substitutes for P, and its vacancy, at the Lomer edge dislocation (In core) in InP, by defect", "Ge in place of P at the dislocations of InP, by dislocation"], "definition": "The defect's energy in the perfect crystal less that at its best place found at the core, each over the same cell without it, so that a positive value means attraction. The defect is defined by the atoms added and removed, and may take any shape. The main value has the Fermi level at the middle of each method's own gap, and on each side the charge that HSE06 makes stable there, among those found. The cores' own bands keep their filling.", "cell": "A periodic cell of 560 atoms, 16.7 Å long along the line, has two straight dislocations of opposite sign. Each lies 21 Å from the nearest other, and the cell was strained to cancel its mean stress, except along the line. The two cores are chemically unlike, and can carry opposite charges, which shifts each one's electrostatic potential. One dislocation takes the defect.", "method": "Plane-wave PAW DFT in our DFT code, at 0 K, with no vibrations or spin–orbit coupling. Every run has a cutoff of 330 eV (the middle of its fade, and below the program's default for many elements) and Gaussian smearing of 0.01 eV. r²SCAN relaxed the structures, at its own lattice. The values in HSE06 and a dielectric-dependent r²SCAN hybrid (10.3% exact exchange, which is 1/ε∞ in r²SCAN) are single points on those. Each supercell's energy follows our DFT code's search for lower electronic states, magnetic ones included. The reference is a perfect supercell of 576 atoms with the same length along the line. Forces are under 0.02 eV/Å, at the k-point (¼, ¼, ¼). Charged cells have Kumagai and Oba's correction, with r²SCAN's static permittivity (a mean of 12.7), and the two cells are aligned by the potential at the atoms farthest from the cores. A charge counts only where our own test finds its carriers bound to the defect, and not spread through the cell or along a core. A carrier that only a hybrid's own relaxation would trap is missed.", "search": "At the core the learned potential PET-MAD made 55 relaxations, from unlike sites and from random leaps. At each charge of the main search another learned potential relaxed 35 starts. DFT relaxed 23 structures: the lowest of those and some sites picked for their strain or bonding, and at other charges its own lowest and some with a bond opened. The perfect crystal was searched likewise, with 7 in DFT.", "known_errors": "This kind of calculation missed its small check against measurements. In Si, r²SCAN binds neutral O 44% and neutral B 90% more strongly than measured, and neutral Au 53% more weakly, though measurements average over sites. A weaker check of sites, mostly against images of nitride alloys, passed with 9 of 10: in eight cases in GaN, AlN and diamond (four from one experiment) r²SCAN puts the solute on the observed side of the core, as its size alone would, and in GaN it picks the dislocation that gathers more Al, but not the one that gathers more Mg. Binding energies in other hosts, and the charge levels, are unchecked. In 15 repeats, a cell with 1.8 times the atoms changed r²SCAN's binding by 0.025 eV (3%) on average, and by up to 0.08 eV (20%) for a charged dopant in GaAs. In 5, a longer line changed it by 0.016 eV (1%) on average. In 29 random cases, two searches from different seeds, one twice as wide and neither with exchanges of atoms, gave main values within 0.05 eV in 25. For a vacancy and an interstitial in SiC they differed by 0.6 and 0.7 eV (19 and 66%). In 6 cases the energy at some charge differed by over 0.1 eV, so the other charges and the levels are less sure. On 67 bindings in 14 semiconductors, r²SCAN in VASP differed by 0.024 eV (2%) on average, and at most by 0.18 eV (43%), for Cu in InP. That leaves out five in which VASP ended in another spin state, and those in which it gave no value. In 58 tests of r²SCAN, PBEsol and RPBE on small cells, these settings gave forces within 0.5% of those at 600 eV with the default cores.", "doubts": ["A charged defect's binding here includes the electrostatic potential of a charged line, which depends on the distance to the other core, and in a real crystal on its screening.", "Some of these results are doubtful; see the notes after them."], "charge": {"at_the_core": 1, "in_the_perfect_crystal": -1}, "binding_energy_eV": {"r²SCAN": 0.6, "HSE06": 0.88, "dielectric-dependent r²SCAN hybrid": 0.68}, "agreement": "All find attraction. They span 0.28 eV, or 39% of their mean size.", "by_charge": {"+3": {"r²SCAN at the core": "4 In at 2.65–2.73 Å, 0.0 μB, but not stable while the clean core is neutral, so the core itself may hold these carriers", "r²SCAN in the perfect crystal": "leaves holes in a band"}, "+2": {"r²SCAN at the core": "4 In at 2.65–2.73 Å, 1.0 μB, but not stable while the clean core is neutral, so the core itself may hold these carriers", "r²SCAN in the perfect crystal": "leaves holes in a band"}, "+1": {"r²SCAN at the core": "4 In at 2.65–2.74 Å, 0.0 μB", "r²SCAN in the perfect crystal": "4 In at 2.57–2.63 Å, 0.0 μB", "binding_eV": {"r²SCAN": 1.54}}, "0": {"r²SCAN at the core": "4 In at 2.65–2.74 Å, 1.0 μB", "r²SCAN in the perfect crystal": "4 In at 2.57–2.62 Å, 1.0 μB", "binding_eV": {"r²SCAN": 1.06, "HSE06": 1.21}}, "−1": {"r²SCAN at the core": "4 In at 2.65–2.75 Å, 0.0 μB", "r²SCAN in the perfect crystal": "4 In at 2.56 Å, 0.0 μB", "binding_eV": {"r²SCAN": 0.68, "HSE06": 0.7}}}, "charge_levels": {"about": "Transitions between the charges that count, in eV above the perfect crystal's valence edge, so with no shallow, hydrogen-like ones. HSE06 has only the charges that r²SCAN makes stable, or nearly so, in or near its gap, at the core or in the crystal. The core's are given only within the window in which the clean core stays neutral, as judged by the clean array's bands and by opening a bond to trap two carriers.", "r²SCAN": {"crystal's_gap": 1.03, "in_the_perfect_crystal": {"0/−1": 0.12}, "window": [0.37, 0.61], "at_the_core": {"+1/0": 0.45, "0/−1": 0.5}, "binding_eV_with_the_Fermi_level_at_the_window's_ends": [0.89, 0.68]}, "HSE06": {"crystal's_gap": 1.36, "in_the_perfect_crystal": {"0/−1": 0.22}, "window": [0.59, 0.91], "at_the_core": {"+1/−1": 0.77}, "binding_eV_with_the_Fermi_level_at_the_window's_ends": [1.06, 0.7]}}, "by_place": {"about": "r²SCAN's binding at each unlike place that it relaxed, with the charge −1 there and in the perfect crystal. ", "columns": ["x from the core's middle (Å)", "y", "the clean site's volume (% over the crystal's)", "nearest atoms", "binding (eV)"], "rows": [[0.0, 2.4, 22.1, "4 In at 2.65–2.75 Å", 0.68], [-4.6, 2.8, 3.2, "4 In at 2.58–2.67 Å", 0.18], [-10.3, -9.0, -0.3, "4 In at 2.55–2.57 Å", 0.0, "between the dislocations"], [-3.1, -0.2, 1.1, "4 In at 2.54–2.65 Å", -0.11], [0.0, -6.3, -5.9, "4 In at 2.50–2.52 Å", -0.71]]}, "structures_in_r²SCAN": {"about": "Of the main states. Atoms are given in Å from the guest, with z along the line, and at the core y normal to {001}. The crystal's nearest neighbours are 2.56 Å apart. A Löwdin charge depends on its basis, and suits only a comparison of the two places.", "clean_core": {"period_ang": 4.18, "in_8.35_ang_of_line": {"rings_of_3_4_5_or_7_atoms": {"5": 4, "7": 4}, "atoms_without_their_four_usual_neighbours": {"In bonded to 1 In and 3 P": 4}}, "shortest_and_longest_bonds_ang": {"In–P": [2.47, 2.79], "In–In": [2.74, 2.74]}, "least_and_greatest_bond_angle_deg": [99, 133]}, "at_the_core": {"ang_from_the_core's_middle": 2.4, "side": "away from the extra half-plane (stretched)", "clean_site's_Voronoi_volume_percent_over_the_crystal's": 22.1, "clean_site's_neighbours": {"In": 4}, "electron's_potential_energy_at_the_clean_site_over_the_far_atoms'_eV": -0.22, "nearest_atoms": "4 In at 2.65–2.74 Å", "ang_off_its_site": 0.02, "host_atoms_that_moved_over_0.3_bonds": 0, "Lowdin_charge_e": -0.31, "moment_added_to_the_cell_muB": 0.0, "charge_correction_eV": 0.05, "atoms": ["Ge 0.00 0.00 0.00", "In 0.00 1.64 2.09", "In 0.00 1.64 -2.09", "In -2.47 -1.17 -0.03", "In 2.47 -1.17 -0.04", "P 0.00 0.04 -4.20", "P 0.00 0.04 4.21", "P -2.11 3.28 -2.10", "P 2.11 3.28 -2.10", "P 2.11 3.28 2.11", "P -2.11 3.28 2.11", "P 3.13 -2.54 2.09", "P -3.13 -2.54 2.10", "P -3.14 -2.57 -2.10", "P 3.14 -2.57 -2.10", "P -4.56 0.41 0.01", "P 4.56 0.41 0.01"]}, "in_the_perfect_crystal": {"nearest_atoms": "4 In at 2.56 Å", "ang_off_its_site": 0.0, "host_atoms_that_moved_over_0.3_bonds": 0, "Lowdin_charge_e": -0.38, "moment_added_to_the_cell_muB": 0.0, "charge_correction_eV": 0.05, "atoms": ["Ge 0.00 0.00 0.00", "In -1.21 0.85 2.09", "In -1.21 0.85 -2.09", "In 0.00 -2.56 0.00", "In 2.41 0.85 0.00", "P -0.01 0.00 4.20", "P -0.01 0.00 -4.20", "P 2.44 3.43 0.00", "P -1.22 3.43 2.11", "P -1.22 3.43 -2.11", "P -2.42 -3.44 0.00", "P 3.65 0.01 2.09", "P 1.21 -3.44 2.09", "P 1.21 -3.44 -2.09", "P 3.65 0.01 -2.09", "P -3.64 0.01 2.11", "P -3.64 0.01 -2.11"]}}, "notes_on_the_results": {"doubts": ["Atoms over two bonds from the defect moved by up to 0.7 Å, so the core has shifted or been rebuilt, and the value holds for one defect in each 17 Å of line.", "So whatever happens over about 5 Å from a core may owe more to the cell than to a lone dislocation."]}, "run_times": ["r²SCAN relaxation of the host alone in the dipole's cell, with a search for lower electronic states, in our DFT code (560 atoms): 52 s on one H200.", "a search of a defect's sites and shapes, with the learned potential PET-MAD, 2 runs (560 to 576 atoms): 135 to 299 s each on 16 vCPUs (AMD EPYC 9755, Intel Xeon).", "r²SCAN relaxation of the defect in the dipole's cell, with a search for lower electronic states, in our DFT code, 23 runs (560 atoms): 50 to 207 s each on one H100.", "relaxations with a learned potential, and not DFT, 10 runs (560 to 576 atoms): 4 to 9 s each on one shared H100.", "r²SCAN relaxation of the host after the guest has left, in the dipole's cell, with a search for lower electronic states, in our DFT code, 3 runs (560 atoms): 65 to 100 s each on one H100.", "HSE06 single point of the defect in the dipole's cell, with a search for lower electronic states, in our DFT code, 5 runs (560 atoms): 111 to 119 s each on one H100.", "HSE06 single point of the host alone in the dipole's cell, with a search for lower electronic states, in our DFT code (560 atoms): 99 s on one H200.", "r²SCAN relaxation of carriers that the clean core traps, in the dipole's cell, with a search for lower electronic states, in our DFT code (560 atoms): 52 s on one H200.", "HSE06 single point of carriers that the clean core traps, in the dipole's cell, with a search for lower electronic states, in our DFT code (560 atoms): 107 s on one H100.", "r²SCAN relaxation of carriers that the clean core traps, in the dipole's cell, with a search for lower electronic states, in our DFT code (560 atoms): 63 s on one H100.", "dielectric-dependent r²SCAN hybrid single point of the defect in the dipole's cell, with a search for lower electronic states, in our DFT code (560 atoms): 141 s on one H100.", "dielectric-dependent r²SCAN hybrid single point of the host alone in the dipole's cell, with a search for lower electronic states, in our DFT code (560 atoms): 132 s on one H200.", "r²SCAN relaxation of the host alone in the perfect supercell, with a search for lower electronic states, in our DFT code (576 atoms): 46 s on one H100.", "r²SCAN relaxation of the defect in the perfect supercell, with a search for lower electronic states, in our DFT code, 5 runs (576 atoms): 52 to 182 s each on one H200.", "r²SCAN relaxation of the defect in the perfect supercell, with a search for lower electronic states, in our DFT code, 2 runs (576 atoms): 97 to 125 s each on one H100.", "HSE06 single point of the defect in the perfect supercell, with a search for lower electronic states, in our DFT code, 3 runs (576 atoms): 107 to 338 s each on one H200.", "HSE06 single point of the host alone in the perfect supercell, with a search for lower electronic states, in our DFT code (576 atoms): 111 s on one H200.", "dielectric-dependent r²SCAN hybrid single point of the defect in the perfect supercell, with a search for lower electronic states, in our DFT code (576 atoms): 157 s on one H100.", "dielectric-dependent r²SCAN hybrid single point of the host alone in the perfect supercell, with a search for lower electronic states, in our DFT code (576 atoms): 148 s on one H200."]}